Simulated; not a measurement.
{"formula": "CuMg6CoO8", "space_group": "P4/mmm", "property": "optical response and colour of a metal", "method": {"name": "r²SCAN+U (U = 2.3 eV on Co)", "program": "dft", "known_error": "In our tests on 21 metals, its reflectance near 633 nm missed the measured one by 4 percentage points in the median, but by 19 to 28 in copper, TiN and AuAl₂, and in an earlier test by 38 in VN."}, "notes": ["The spectrum is that of independent particles, without local fields or spin–orbit coupling. The free electrons' damping isn't calculated, but taken as 0.1 eV. The transitions between bands are smeared by 0.1 eV, and their lifetimes, which would smooth peaks and dips, are left out.", "A reflectance is a flat surface's at normal incidence, and the colour is that of its mirror reflection in daylight. They and ε are means over polarisations. The film is free-standing and has that mean ε, and the sunlight is AM1.5G. The sphere is far smaller than the wavelength, and a value for a range is a mean over photon energy. The dip is the lowest clear local minimum from 390 to 750 nm, and its place is only rough.", "These are the figures of the magnetic order that is given, and can change much with that order. The plasma energy and colour can be far off if the moments are false. Its magnetic order, with its orbitals, has less symmetry than the structure, and so adds to any difference between polarisations. Domains, or warmth, would average that part out.", "The lowest plasmon is taken as the first energy at which ε₁ rises through zero with an ε₂ under 2, or under 5 if that zero is sharp. The strongest peak of energy loss can lie far higher.", "The remaining notes are on the crystal's structure and ground state.", "r²SCAN binds monovalent Cu in oxides too weakly against divalent Cu and the metal, by about 0.1 eV for each Cu atom in our test against measurement. So it makes Cu₂O unstable against CuO and Cu, though the real one is stable.", "r²SCAN+U can choose the wrong magnetic order, or give one to a crystal that really has none."], "caution": "The crystal's structure or ground state is in some doubt; see the notes after the results.", "structure": {"cell": {"a": 4.221, "c": 8.386}, "sites": [["Cu", "1a", 0, 0, 0], ["Mg", "1c", 0.5, 0.5, 0], ["Mg", "1d", 0.5, 0.5, 0.5], ["Mg", "4i", 0, 0.5, 0.2481], ["Co", "1b", 0, 0, 0.5], ["O", "2e", 0, 0.5, 0.5], ["O", "2f", 0, 0.5, 0], ["O", "2g", 0, 0, 0.2495], ["O", "2h", 0.5, 0.5, 0.2501]], "relaxed_in": "r²SCAN+U (U = 2.3 eV on Co)", "starting_structure": "a calculated one from the Materials Project"}, "values": {"unscreened_plasma_energy_of_free_electrons_eV": 1.78, "least_unscreened_plasma_energy_over_polarisations_eV": 0.51, "polarisation_of_plasmon_and_onset": "across c", "lowest_plasmon_eV": 1.28, "interband_onset_eV": null, "width_of_clear_window_above_plasmon_eV": 4.01, "reflectance_percent": {"450 nm": 6, "550 nm": 6, "633 nm": 10, "650 nm": 11}, "permittivity_at_633_nm": {"ε1": 1.4, "ε2": 1.3}, "dip_in_reflectance": {"wavelength_nm": 500, "reflectance_percent": 5}, "interband_ε2": {"0.5 eV": 2.3, "0.75 eV": 1.5, "1 eV": 0.74, "1.25 eV": 0.53, "1.5 eV": 1.0, "2 eV": 1.2, "3 eV": 0.19, "5 eV": 0.66}, "colour_CIELAB": {"L*": 30, "a*": 9, "b*": 3, "C*": 9}, "sunlight_absorbed_by_an_opaque_piece_percent": 81, "daylight_through_a_10_nm_film_percent": 91, "width_of_hyperbolic_range_eV": 0.84, "absorption_of_a_small_sphere_in_water_um2_per_um3": {"400 to 700 nm": 5.2, "700 to 1350 nm": 9.7}, "mean_interband_ε2_from_800_to_2500_nm": 1.1}, "ground_state": {"method": "r²SCAN+U", "program": "dft", "energy_above_hull_meV_per_atom": 21, "magnetic_order": "ferrimagnetic"}, "notes_on_the_results": {"notes": ["The free electrons' plasma energy is 1.78 eV (2.1 across c and 0.5 along c). The plasmon is given for light polarised across c, where the crystal conducts best. With the transitions between bands, the lowest plasmon lies at 1.28 eV, where that polarisation's ε₁ rises through zero and ε₂, with the free electrons' part, is 0.72. By axis, the lowest plasmons are: 1.28 eV across c and none under 8 eV (a zero at 0.18 eV is too damped) along c.", "Up to 8 eV, the mean ε₂ of the transitions between bands has local peaks of 3.9 at 1.7 eV and 1.6 at 4.6 eV. For light polarised across c, the ε₂ of the transitions between bands is already over 1 at 0.3 eV, the lowest energy that is looked at, so no onset is given. But it falls under 1 higher up. Counting only energies below 5 eV, it stays there longest from 0.88 eV, and that stretch ends at 5.29 eV. It stays under 1 from the plasmon up to 5.29 eV, which is a clear window of 4.01 eV.", "At 633 nm, by axis, ε is 2.0 + 0.37i across c and 0.34 + 3.3i along c. Depending on the polarisation, it reflects 3% across c and 23% along c, a contrast of 20 points.", "Between 0.5 and 5 eV, a small sphere of it in water absorbs with its most prominent peak at 0.92 eV, where its cross-section for each volume is 45 μm² per μm³ and ε is −3.3 + 1.4i for the polarisation that absorbs most. The sphere's plasmon needs ε₁ near −3.5 and a small ε₂.", "From 0.3 eV, the lowest energy that is looked at, to 1.14 eV the crystal is hyperbolic: ε₁ is negative for one polarisation and positive for another, and in both larger in size than ε₂. The loss matters least at 0.88 eV, where ε is −3.9 + 1.7i across c and 5.6 + 0.81i along c. Its upper end is set by the negative ε₁, and just beyond it ε is −0.78 + 0.82i across c.", "The remaining notes are on the crystal's structure and ground state.", "The ground state's Fermi level lies about 1.2 eV below a gap of about 0.4 eV, with 1 hole between them for every 16 atoms.", "The crystal comes out as a metal with its U, which suits insulators: a U favours moments, and an order of charges or orbitals that would open a gap can be missed."]}, "run_times": {"this_property": ["r²SCAN+U single point with independent-particle optics (16 atoms, 1,440 k-points, 57 empty bands, k·p interpolation between the k-points, spin-polarised): 2.7 h on 16 vCPUs (AMD EPYC)."]}}